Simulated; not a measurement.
{"formula": "HoHSe", "space_group": "P-6m2", "property": "infrared spectrum", "method": {"name": "r²SCAN, from the harmonic vibrations at Γ and the Born charges", "program": "our DFT code", "known_error": "In our tests of r²SCAN on 200 measured infrared and Raman lines of 41 crystals, half of the frequencies were within 1.6% and nine in ten within 7%, soft ones worst, but no intensity was compared with a measurement; none of those tests used our PAW files with 4f in the core."}, "notes": ["Only a few kinds of bond are examined in naming a mode's motion, so it may also stretch others.", "The lines are at their harmonic, transverse frequencies. Stability away from Γ wasn't calculated. Intensities are areas, averaged over directions and for a mole of the formula as it's written. A relative one has the largest as 100. Brackets give the direction of the field that is absorbed. Only the main shares of the kinetic energy are given.", "The remaining notes are on the crystal's structure and ground state.", "Ho is calculated as trivalent, with its 4f electrons held in the core, so their moment and levels are left out. Its PAW file is pslibrary's, regenerated with an added f projector that was set by agreement with VASP.", "The gap in r²SCAN is usually too narrow, but the 4f levels that are left out, above all Pr's and Tb's, can really lie inside a wide gap, and make the real one narrower still."], "caution": "The crystal's structure or ground state is in some doubt; see the notes after the results.", "structure": {"cell": {"a": 3.803, "c": 3.885}, "sites": [["Ho", "1a", 0, 0, 0], ["H", "1c", "1/3", "2/3", 0], ["Se", "1f", "2/3", "1/3", 0.5]], "relaxed_in": "r²SCAN", "starting_structure": "a calculated one from the Materials Project"}, "values": {"infrared_active_lines": 4, "strongest_line_cm-1": 1105, "its_intensity_km_per_mol": 3971, "total_intensity_km_per_mol": 4740, "highest_polar_longitudinal_frequency_cm-1": 1219, "lines": [{"frequency_cm-1": 166, "symmetry": "E′ (⊥ c)", "relative_intensity": 5, "raman_active": true, "kinetic_energy": "Se 68%, Ho 32%"}, {"frequency_cm-1": 177, "symmetry": "A2″ (∥ c)", "relative_intensity": 5, "raman_active": false, "kinetic_energy": "Se 67%, Ho 33%"}, {"frequency_cm-1": 794, "symmetry": "A2″ (∥ c)", "relative_intensity": 10, "raman_active": false, "kinetic_energy": "H 99%"}, {"frequency_cm-1": 1105, "symmetry": "E′ (⊥ c)", "relative_intensity": 100, "raman_active": true, "kinetic_energy": "H 100%", "motion": "stretches Ho–H"}]}, "ground_state": {"method": "r²SCAN", "program": "our DFT code", "energy_above_hull_meV_per_atom": 0, "magnetic_order_without_4f_moments": "none"}, "notes_on_the_results": {"notes": ["By symmetry, the optical modes are 2A2″, seen in infrared spectra alone; and 2E′, seen in both Raman and infrared spectra.", "The Born charges, as means over directions and each element's atoms, are 3.31 for Ho, −1.17 for H and −2.14 for Se. A line's dipole needn't follow from the mean Born charges, since their principal values run from −1.43 to −0.66 for H and from −2.72 to −1.85 for Se.", "The remaining notes are on the crystal's structure and ground state.", "Learned potentials relaxed some other structures of this formula and put them higher, and DFT didn't calculate them, so one may still be lower."]}, "run_times": {"this_property": ["Our DFT code, r²SCAN DFPT Γ-point phonons, permittivity and Born charges with their ground state (3 atoms, 7×7×7 k-mesh, 8×8×8 k-mesh for the field's response in a reduced basis, 2,352-point k-mesh for the sum of the electric susceptibility): 70 s on 4 vCPUs (AMD EPYC)."]}}